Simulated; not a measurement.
{"material": "amorphous SiO₂/largely crystalline HfO₂ with an oxide layer of 75% Tl and 25% La", "family": "dipole layers between amorphous silica and largely crystalline hafnia", "design": {"dopant": "Tl", "codopant": "La", "share": 25}, "added_cations_1e14_per_cm2": {"La": 1.81, "Tl": 5.44}, "method": "Learned potentials made this structure. NEP89 quenched the two films, and PET-MAD relaxed them, and then, with every mass set to 25 u, melted the middle of the stack at 5000 K, held it at 3200 K for 4.5 ps, cooled it to 1400 K in 9 ps and then to 100 K, and relaxed it. r²SCAN at 500 eV (PAW, Γ point, dipole correction) then relaxed it for up to 12 steps, towards 0.12 eV/Å. Atoms tagged 0 stayed where the potentials put them, and those tagged 2 moved as one body. The undoped stacks' and crystalline oxides' values were calculated beforehand in the DFT code, with the same PAW files. A threshold shift is the vacuum step of a blank, which is the same stack with a layer of HfO₂, less this stack's.", "check_against_measurements": "This method missed its check: for six elements, differences between mean shifts were 0.32 V off, where 0.25 was allowed and predicting no change gives 0.44. That supports a large change's direction, and not its size. The other quantities are unchecked. No measured shift was compared for Tl.", "limits": "There is no silicon channel, gate metal or fixed charge, and the layer was put at the interface by hand. The potentials have no explicit long-range electrostatics. PET-MAD's energies favour large dipoles more than r²SCAN's do, so it probably exaggerates differences between layers. The slab's free faces can set its gap. The melt's height is fixed by an assumed volume for each oxide, which the added thickness mostly repeats.", "note": "This is one small glass. Its step scatters from glass to glass by 0.6 to 1.2 V, depending on the layer, so only the mean of many is a prediction. A state's shares are as the DFT code divides it among the atoms, and another division would give other shares.", "zero_of_the_shifts": "The blank only adds HfO₂ to HfO₂, which should shift nothing, yet its vacuum step lies 0.26 ± 0.05 V from that of the stack with no layer, for an unknown cause. So the zero of these shifts is unsure by about that much, and those from the blank were mostly more negative than the measured ones.", "threshold_shift_of_all_cells_V": {"mean": -1.09, "standard_error": 0.087, "cells": 125, "mean_from_the_stack_with_no_layer": -0.82}, "r2SCAN": {"vacuum_step_hafnia_less_silica_eV": -1.758, "slab_gap_eV": 3.132, "highest_filled_state_shares": {"O": 0.61, "Si": 0.01, "Hf": 0.03, "La": 0.0, "Tl": 0.35}, "lowest_empty_state_shares": {"O": 0.37, "Si": 0.01, "Hf": 0.11, "La": 0.01, "Tl": 0.5}, "threshold_shift_V": 0.15, "largest_force_left_eV_per_angstrom": 0.114, "dopants": {"La": {"effective_coordination_number": 5.88, "oxygen_bond_angstrom": 2.477, "share_of_its_oxygens_on_Si": 0.33, "share_of_its_oxygens_on_Hf": 0.75}, "Tl": {"effective_coordination_number": 4.12, "oxygen_bond_angstrom": 2.666, "share_of_its_oxygens_on_Si": 0.48, "share_of_its_oxygens_on_Hf": 0.61}}, "Si_O_Si_bridges": 44, "oxygens_on_one_Si": 8, "O_O_bonds": 0}, "structure_from_the_learned_potentials": {"cell_angstrom": [10.5, 10.5, 29.0], "elements": "O O O Si O Si O Si O O O Si Si O Si O Si O O Si O O O Si Si O O O Si Si O Si O Si O Si O Si O Si O O Si O Si O O O O Si O O O O O O O O O O Si O Si O Si O O O O O Si O Hf Hf O Hf O O O O O O Hf O Hf Hf O Hf O Hf O O O O O Hf Hf Hf O O Hf O Hf O O O O Hf Hf O O O Hf O O O Hf O O Hf O O O Hf O O O O O O Hf O Hf O O O Hf O O Hf O O Hf O La La O O O Tl O Tl Tl O O Tl Tl Tl", "tags": "11101001101000111110100100000011100101010110010010110101001111001000111022211212212212111122111211121212112121212212112221222121211121221212122111111111111111", "positions_angstrom": [[2.723, 5.92, 10.066], [3.647, 1.645, 11.502], [4.853, 0.161, 9.841], [3.048, 6.274, 8.475], [5.728, 5.932, 9.822], [3.704, 4.766, 6.009], [3.866, 1.414, 7.52], [3.648, 0.108, 10.914], [9.707, 6.348, 13.819], [5.513, 8.206, 5.395], [6.51, 5.12, 12.051], [8.765, 9.824, 6.328], [5.03, 0.634, 8.337], [2.208, 0.648, 5.571], [10.11, 7.916, 14.175], [7.035, 10.403, 11.59], [5.652, 7.308, 8.991], [8.611, 8.323, 11.241], [8.403, 1.512, 9.887], [8.962, 6.721, 6.519], [3.66, 9.656, 12.171], [8.94, 5.704, 7.798], [10.147, 10.12, 5.483], [2.913, 5.693, 11.696], [7.987, 1.631, 8.314], [7.657, 6.452, 5.548], [0.04, 3.918, 8.956], [5.44, 9.821, 7.445], [5.764, 9.775, 5.838], [8.961, 4.293, 8.595], [2.437, 10.298, 9.902], [7.065, 8.809, 11.232], [0.58, 1.38, 9.142], [3.611, 1.467, 5.92], [2.461, 5.691, 5.406], [5.774, 6.424, 12.788], [8.666, 0.412, 7.517], [8.22, 1.105, 11.453], [1.766, 6.825, 7.653], [1.042, 10.329, 9.132], [6.324, 6.992, 7.592], [7.897, 4.395, 9.865], [3.744, 3.081, 10.758], [6.371, 1.542, 8.387], [6.106, 6.777, 5.987], [9.552, 0.242, 11.896], [8.414, 3.063, 7.665], [5.112, 5.533, 5.584], [0.162, 9.29, 10.038], [1.471, 6.856, 6.044], [6.414, 8.468, 9.794], [0.184, 8.654, 12.824], [4.819, 0.511, 5.243], [4.184, 6.483, 12.431], [8.879, 8.308, 6.924], [5.306, 3.42, 10.308], [3.632, 4.993, 7.63], [3.628, 3.132, 5.597], [1.591, 5.858, 12.568], [0.592, 2.956, 11.366], [9.931, 9.225, 11.474], [6.327, 7.891, 12.341], [1.202, 9.896, 5.99], [1.726, 8.403, 5.51], [6.403, 4.635, 10.474], [1.096, 9.805, 7.594], [4.09, 7.516, 8.673], [7.354, 10.024, 5.511], [8.084, 2.332, 12.445], [2.573, 3.083, 9.616], [0.939, 2.834, 9.809], [10.402, 6.494, 5.777], [4.059, 9.393, 23.323], [9.315, 9.388, 23.335], [5.205, 0.64, 23.757], [2.718, 9.186, 19.554], [4.203, 5.707, 18.402], [0.279, 2.388, 21.939], [10.312, 1.458, 16.23], [5.531, 5.892, 21.938], [5.201, 4.143, 23.752], [4.544, 3.722, 16.441], [4.054, 5.89, 23.322], [8.061, 2.389, 21.752], [2.849, 2.814, 15.989], [1.396, 0.64, 22.221], [7.254, 2.911, 17.8], [8.131, 6.229, 15.124], [9.398, 9.695, 17.935], [8.108, 5.86, 19.574], [0.282, 9.39, 21.94], [8.056, 5.892, 21.752], [1.342, 3.901, 15.229], [1.803, 4.178, 20.042], [4.504, 2.764, 19.148], [1.391, 7.639, 22.217], [5.598, 4.097, 18.09], [2.685, 2.454, 19.623], [6.774, 7.626, 20.133], [2.765, 0.645, 23.696], [0.385, 0.597, 17.866], [10.458, 7.635, 23.75], [2.568, 6.032, 19.543], [5.201, 7.641, 23.754], [1.37, 6.255, 17.906], [7.249, 0.63, 19.947], [8.019, 0.641, 23.714], [5.364, 7.525, 18.635], [4.056, 2.39, 23.325], [3.313, 1.294, 14.982], [2.804, 5.887, 21.734], [8.612, 8.319, 14.703], [1.392, 4.138, 22.218], [2.81, 9.401, 21.735], [1.432, 9.289, 17.956], [5.536, 9.393, 21.944], [8.09, 2.512, 19.582], [6.789, 4.167, 20.116], [2.762, 4.142, 23.691], [9.313, 2.386, 23.335], [0.276, 5.887, 21.935], [9.262, 7.506, 19.26], [8.016, 7.641, 23.708], [6.646, 4.141, 22.234], [10.458, 4.137, 23.753], [3.405, 4.144, 11.912], [2.809, 2.388, 21.734], [1.985, 2.183, 17.722], [2.762, 7.642, 23.686], [9.854, 1.785, 19.032], [8.017, 9.267, 19.376], [6.759, 8.894, 17.937], [9.31, 5.886, 23.334], [6.721, 5.908, 18.048], [8.015, 4.14, 23.708], [8.065, 9.398, 21.752], [0.047, 7.704, 17.577], [10.462, 0.638, 23.755], [1.457, 7.681, 20.112], [6.651, 0.642, 22.238], [3.956, 7.568, 20.065], [5.535, 2.391, 21.944], [6.646, 7.642, 22.235], [9.217, 6.31, 16.799], [10.498, 4.178, 13.157], [9.925, 3.808, 16.928], [0.585, 8.027, 15.476], [4.165, 9.155, 18.177], [9.261, 4.342, 19.173], [5.48, 0.505, 17.259], [1.886, 0.594, 19.963], [8.296, 0.28, 15.283], [4.829, 9.8, 14.124], [6.218, 6.247, 14.34], [8.612, 4.297, 15.027], [6.352, 3.022, 13.937], [2.695, 6.466, 15.196], [1.563, 0.74, 13.349]]}, "structure_after_r2SCAN": {"cell_angstrom": [10.5, 10.5, 29.0], "elements": "O O O Si O Si O Si O O O Si Si O Si O Si O O Si O O O Si Si O O O Si Si O Si O Si O Si O Si O Si O O Si O Si O O O O Si O O O O O O O O O O Si O Si O Si O O O O O Si O Hf Hf O Hf O O O O O O Hf O Hf Hf O Hf O Hf O O O O O Hf Hf Hf O O Hf O Hf O O O O Hf Hf O O O Hf O O O Hf O O Hf O O O Hf O O O O O O Hf O Hf O O O Hf O O Hf O O Hf O La La O O O Tl O Tl Tl O O Tl Tl Tl", "tags": "11101001101000111110100100000011100101010110010010110101001111001000111022211212212212111122111211121212112121212212112221222121211121221212122111111111111111", "positions_angstrom": [[2.688, 5.868, 10.014], [3.654, 1.632, 11.516], [4.805, 0.166, 9.823], [3.048, 6.274, 8.475], [5.736, 5.947, 9.802], [3.704, 4.766, 6.009], [3.866, 1.414, 7.52], [3.622, 0.104, 10.912], [9.48, 6.331, 13.821], [5.513, 8.206, 5.395], [6.484, 5.157, 12.027], [8.765, 9.824, 6.328], [5.03, 0.634, 8.337], [2.208, 0.648, 5.571], [9.848, 7.893, 14.077], [6.985, 10.449, 11.562], [5.644, 7.321, 8.977], [8.502, 8.322, 11.149], [8.411, 1.527, 9.873], [8.962, 6.721, 6.519], [3.68, 9.568, 12.087], [8.94, 5.704, 7.798], [10.147, 10.12, 5.483], [2.819, 5.665, 11.633], [7.987, 1.631, 8.314], [7.657, 6.452, 5.548], [0.04, 3.918, 8.956], [5.44, 9.821, 7.445], [5.764, 9.775, 5.838], [8.961, 4.293, 8.595], [2.37, 10.331, 9.941], [6.973, 8.852, 11.196], [0.545, 1.384, 9.076], [3.611, 1.467, 5.92], [2.461, 5.691, 5.406], [5.674, 6.449, 12.711], [8.666, 0.412, 7.517], [8.195, 1.116, 11.42], [1.766, 6.825, 7.653], [1.01, 10.336, 9.118], [6.324, 6.992, 7.592], [7.897, 4.398, 9.876], [3.717, 3.065, 10.771], [6.371, 1.542, 8.387], [6.106, 6.777, 5.987], [9.48, 0.198, 11.859], [8.414, 3.063, 7.665], [5.112, 5.533, 5.584], [0.095, 9.288, 9.978], [1.471, 6.856, 6.044], [6.351, 8.525, 9.75], [0.026, 8.568, 12.738], [4.819, 0.511, 5.243], [4.095, 6.481, 12.318], [8.879, 8.308, 6.924], [5.278, 3.439, 10.324], [3.632, 4.993, 7.63], [3.628, 3.132, 5.597], [1.452, 5.876, 12.414], [0.562, 2.881, 11.333], [9.836, 9.186, 11.391], [6.226, 7.921, 12.285], [1.202, 9.896, 5.99], [1.726, 8.403, 5.51], [6.383, 4.646, 10.459], [1.096, 9.805, 7.594], [4.09, 7.516, 8.673], [7.354, 10.024, 5.511], [8.132, 2.379, 12.381], [2.564, 3.051, 9.611], [0.933, 2.805, 9.781], [10.402, 6.494, 5.777], [3.832, 9.599, 22.664], [9.088, 9.594, 22.676], [4.978, 0.846, 23.098], [2.617, 9.434, 18.93], [4.085, 5.916, 17.807], [0.052, 2.594, 21.279], [10.322, 1.396, 15.509], [5.304, 6.098, 21.279], [4.974, 4.349, 23.093], [4.32, 3.945, 15.835], [3.828, 6.096, 22.663], [7.834, 2.595, 21.093], [2.71, 2.921, 15.406], [1.17, 0.846, 21.561], [6.999, 3.088, 17.21], [7.825, 6.301, 15.221], [9.334, 9.834, 17.531], [7.975, 6.092, 18.82], [0.055, 9.596, 21.28], [7.83, 6.098, 21.092], [1.152, 3.966, 14.73], [1.621, 4.364, 19.408], [4.301, 2.953, 18.511], [1.164, 7.845, 21.557], [5.403, 4.302, 17.471], [2.5, 2.649, 19.001], [6.537, 7.773, 19.462], [2.538, 0.851, 23.036], [0.263, 0.743, 17.238], [10.232, 7.841, 23.091], [2.459, 6.198, 18.927], [4.974, 7.847, 23.094], [1.208, 6.227, 17.364], [7.028, 0.831, 19.337], [7.792, 0.847, 23.054], [5.199, 7.774, 17.939], [3.829, 2.596, 22.666], [3.279, 1.267, 14.728], [2.577, 6.093, 21.074], [8.352, 8.314, 14.596], [1.166, 4.344, 21.558], [2.583, 9.607, 21.076], [1.394, 9.492, 17.34], [5.31, 9.599, 21.284], [7.883, 2.729, 18.941], [6.54, 4.448, 19.419], [2.535, 4.348, 23.032], [9.086, 2.592, 22.675], [0.049, 6.093, 21.275], [9.092, 7.778, 19.011], [7.789, 7.847, 23.049], [6.42, 4.347, 21.575], [10.231, 4.343, 23.093], [3.33, 4.129, 11.914], [2.582, 2.594, 21.075], [1.75, 2.461, 17.132], [2.535, 7.848, 23.026], [9.617, 2.052, 18.212], [7.825, 9.465, 18.816], [6.689, 9.03, 17.29], [9.084, 6.092, 22.674], [6.566, 6.119, 17.178], [7.788, 4.346, 23.049], [7.838, 9.604, 21.093], [0.004, 7.88, 17.429], [10.236, 0.844, 23.096], [1.256, 7.883, 19.361], [6.424, 0.848, 21.578], [3.767, 7.783, 19.397], [5.308, 2.597, 21.285], [6.419, 7.848, 21.576], [9.067, 6.399, 16.882], [10.13, 4.222, 12.89], [10.075, 4.085, 16.656], [0.336, 8.085, 15.342], [4.124, 9.505, 17.669], [9.078, 4.48, 18.845], [5.412, 0.817, 16.643], [1.658, 0.806, 19.328], [8.153, 0.326, 14.855], [4.505, 9.488, 14.156], [6.01, 6.286, 14.279], [8.395, 4.415, 15.024], [6.281, 3.051, 13.882], [2.439, 6.557, 14.784], [1.382, 0.662, 13.197]]}, "run_times": ["melt and quench of 2 cells with the learned potential PET-MAD, 64 runs (158 atoms): 2,806 to 4,915 s each on 4 vCPUs (AMD EPYC, Intel Xeon).", "r²SCAN relaxation, 125 runs (158 atoms): 82 to 870 s each on 16 vCPUs (AMD EPYC, Intel Xeon).", "HSE06 single point, 4 runs (158 atoms): 416 to 994 s each on 16 vCPUs (AMD EPYC, Intel Xeon)."]}